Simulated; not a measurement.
{"property": "adsorption energy", "adsorbate": "acetone", "adsorbate_name": "acetone", "adsorbate_formula": "C3H6O", "surface": "bare cubic TaN(100), distorted", "series": ["Adsorption of acetone on the bare (100) faces of cubic nitrides and carbides, changing the compound"], "definition": "The energy of the slab with one adsorbate, less those of the relaxed clean slab and the free adsorbate, so that a negative one means binding. It has no zero-point, thermal or spin–orbit term.", "method": "Plane-wave PAW DFT, with a dipole correction and Gaussian smearing of 0.2 eV, extrapolated to none. r²SCAN+rVV10 relaxed the slabs at a cutoff of 570 eV with a Γ-centred 3×3 mesh. rev-vdW-DF2 and vdW-DF2 each relaxed the lowest structure and its references again, with no search of its own (so a looser form may be lower in it) and with the slab scaled to its own lattice, at 510 eV (570 for vdW-DF2). The free adsorbate is in a box, at Γ with 0.01 eV of smearing, relaxed from a conformer that the learned potential OrbMol chose. The DFT code's cutoffs are the middle of a smooth edge, and its single points have its search for lower electronic states. The slab's runs have no spin.", "slab": "The slab was cut from the bulk crystal, with 3 atomic layers. The lowest is held at the bulk's places. The best arrangements from annealing with the learned potential PET-MAD-S were at most 0.01 eV lower in DFT. Its cell has 48 Ta and 48 N, and one adsorbate on one side, which is 0.65 per nm².", "search": "The learned potential PET-MAD with D3 and another learned potential proposed poses from 240 starts and 48 further moves. DFT took a few steps in 10 trials, and went on to relax 3. The search was for the whole molecule, and didn't look for its reactions, whose products may lie much lower. Starts were put in contact, so a barrier may lie between the gas and a structure here.", "known_errors": "Against 5 measured energies of small molecules on RuO₂, IrO₂ and TiN, r²SCAN+rVV10 failed our check. It missed them by 0.47 eV on average (41% of their mean), mostly binding too strongly. The other methods' errors in the energies were 31% in rev-vdW-DF2, 17% in vdW-DF2 and 36% in RPBE. Against the RPA on its own structures, on Cu, Ru, Mo and TiN, r²SCAN+rVV10 bound molecules more strongly by 0.42 eV on average (44%, in 38 cases), and atoms and radicals by 0.45 eV (12%, in 17). rev-vdW-DF2 did so by 21% and 13%. In 70 random cases, two searches that were at least as thorough as this one differed by over 0.05 eV in five (by up to 1.2 eV, or about 50%), and in a sixth only one of them found a minimum with the molecule whole. So a lower structure is missed in a few per cent or more. In 25 cases, 1.3 to 2 times the area moved the energy by 0.02 eV on average (1%), and 0.19 at most. On ten metallic faces two more held layers moved CO's and O's energies by 0.06 eV on average (2%), and by 0.13 at most. ", "notes": ["Real cubic TaN has vacancies. This perfect, thin slab distorts, which lifts one top N in four and lowers the energy by about 0.17 eV for each top Ta. That pattern is this cell's, not a measured one, and an adsorbate can change it.", "The energies here count from a higher, metastable form."], "adsorption_energy_eV": {"r²SCAN+rVV10": -2.38, "rev-vdW-DF2": -2.06, "vdW-DF2": -1.72}, "agreement": "The 3 functionals agree on the sign. They span 0.66 eV, or 28% of r²SCAN+rVV10's value.", "log10_of_the_desorption_rate_per_s": {"about": "Only an estimate, which takes the binding energy for the barrier. Its prefactor of 1e16 per second is assumed, and could be off by two or three powers of ten. Each 0.1 eV of error in the energy is about another, and r²SCAN+rVV10 mostly binds too strongly, so the true rate is probably higher, and may lie outside the range. A reaction may come first.", "150 °C": {"r²SCAN+rVV10": -12, "range_over_the_functionals": [-12, -4]}, "300 °C": {"r²SCAN+rVV10": -5, "range_over_the_functionals": [-5, 1]}}, "in_r²SCAN+rVV10": {"geometry": {"about": "A bond here is a distance within 0.4 Å of the sum of two covalent radii, or 0.3 Å with H.", "binding": "Its O is bonded to 1 Ta of the surface; 1 of its C is bonded to 1 Ta of the surface.", "bonds_to_the_surface": {"adsorbate O (which had bonds to 1 C) to surface Ta (which had 5 N among its neighbours)": {"ang": [1.91], "bond_index_ICOBI": [1.02]}, "adsorbate C (which had bonds to 2 C and 1 O) to surface Ta (which had 5 N among its neighbours)": {"ang": [2.29], "bond_index_ICOBI": [0.68]}}, "height_of_its_lowest_O_over_the_outermost_N_ang": 1.8, "its_most_changed_bonds_free_and_adsorbed_ang": {"C–O": [[1.21, 1.485]], "C–C": [[1.509, 1.521], [1.509, 1.521]], "C–H": [[1.087, 1.097], [1.087, 1.094], [1.092, 1.098], [1.093, 1.098]]}, "angles_free_and_adsorbed_deg": {"at its bonded C": [[116.2, 121.9, 121.9], [106.5, 106.7, 109.1]]}, "largest_move_in_the_slab_but_for_H_ang": {"N": 0.4}, "shortest_distance_to_its_periodic_images_ang": 8.12}, "parts_of_the_energy_eV": {"straining_the_slab": 0.94, "straining_the_adsorbate": 3.24, "joining_the_two_in_those_shapes": -6.56}, "rVV10's_term_within_the_whole_eV": -0.39, "bader_charges_e": {"net_on_the_adsorbate's_atoms": -1.05, "at_its_closest_bonds_before_and_after": {"adsorbate O (which had bonds to 1 C)": [-1.19, -1.08], "adsorbate C (which had bonds to 2 C and 1 O)": [1.08, 0.11], "surface Ta (which had 5 N among its neighbours)": [1.81, 2.23]}}, "dipole_of_the_free_adsorbate_debye": 3.07, "work_function_clean_and_covered_eV": [3.35, 3.55], "d_band_centre_of_the_clean_site_from_the_fermi_level_eV": {"Ta": 0.54}, "other_relaxed_structures": [{"binding": "Its O is bonded to 1 Ta of the surface; 1 of its C is bonded to 1 Ta of the surface.", "closest_bonds": ["adsorbate O (which had bonds to 1 C) to surface Ta (which had 5 N among its neighbours), 1.92 Å", "adsorbate C (which had bonds to 2 C and 1 O) to surface Ta (which had 5 N among its neighbours), 2.31 Å"], "energy_from_the_same_zero_eV": -2.28}, {"binding": "Its O is bonded to 1 Ta of the surface; 1 of its C is bonded to 1 N of the surface.", "closest_bonds": ["adsorbate O (which had bonds to 1 C) to surface Ta (which had 5 N among its neighbours), 1.99 Å", "adsorbate C (which had bonds to 2 C and 1 O) to surface N (which had bonds to 5 Ta), 1.51 Å"], "energy_from_the_same_zero_eV": -1.91}], "structure": {"about": "In Å, from the slab's nearest atom, with z along the outward normal.", "cell_ang": [[12.409, 0.0, 0.0], [0.0, 12.409, 0.0], [0.0, 0.0, 26.0]], "adsorbate": ["C -1.04 2.33 2.89", "C 0.14 2.00 2.00", "C 1.43 2.35 2.72", "O 0.14 0.52 1.83", "H -0.95 1.83 3.87", "H -1.10 3.41 3.06", "H -1.99 2.00 2.45", "H 1.50 3.43 2.87", "H 2.31 2.03 2.16", "H 1.48 1.87 3.70"], "nearest_atoms_of_the_slab": ["Ta 0.00 0.00 0.00", "Ta 0.00 2.83 -0.13", "N -1.68 1.45 -0.03", "N 1.71 1.44 -0.28", "Ta 3.29 3.11 -0.29", "Ta -3.03 3.08 -0.34", "N 1.62 4.54 -0.15", "N -1.45 4.53 0.05", "N -1.45 -1.66 0.05", "N 4.70 1.45 0.00", "N 1.62 -1.66 -0.14", "Ta 3.28 -0.21 -0.31", "Ta -2.99 -0.18 -0.33", "N -4.66 1.45 -0.19"]}}, "as_the_other_functionals_relaxed_it": {"rev-vdW-DF2": {"lattice_longer_by_percent": 0.4, "bond_from_its_O_to_Ta_ang": 1.92}, "vdW-DF2": {"lattice_longer_by_percent": 2.9, "bond_from_its_O_to_Ta_ang": 1.93, "clean_slab's_largest_move_from_r²SCAN+rVV10's_scaled_one_ang": 0.5, "note": "Relaxed again without the adsorbate, its slab ended 0.05 eV below its first form in this functional, and its energies count from that lower one."}}, "orbital_levels_from_the_vacuum_eV": {"about": "An empty level within 1.2 eV of the vacuum is left out.", "r²SCAN+rVV10": {"free_adsorbate": {"highest_filled": -5.9, "lowest_empty": -1.28}}}, "runs_below": "They are those on the slab with its adsorbate, and any that ran out of memory. The references' had like inputs, and are left out with their warnings. The first steps were stopped after six on purpose, which the DFT code can call a failure.", "run_times": ["run in the DFT code that needed more memory, 14 runs: 126 to 597 s each on 8 vCPUs (AMD EPYC, Intel Xeon).", "relaxations with a learned potential, and not DFT (106 atoms): 24 s on one shared H100.", "search for poses with the learned potential PET-MAD-S 1.6.0 and D3 (106 atoms): 872 s on 16 vCPUs (AMD EPYC).", "r²SCAN+rVV10 first steps from several poses in the DFT code, 3 runs (106 atoms): 1,276 to 4,780 s each on 16 vCPUs (AMD EPYC, Intel Xeon).", "r²SCAN+rVV10 relaxation, 3 runs (106 atoms): 636 to 869 s each on 16 vCPUs (AMD EPYC, Intel Xeon).", "r²SCAN+rVV10 single point, 3 runs (106 atoms): 677 to 865 s each on 16 vCPUs (AMD EPYC, Intel Xeon).", "rev-vdW-DF2 relaxation (106 atoms): 692 s on 16 vCPUs (Intel Xeon).", "rev-vdW-DF2 single point (106 atoms): 295 s on 16 vCPUs (Intel Xeon).", "vdW-DF2 relaxation (106 atoms): 2,403 s on 16 vCPUs (Intel Xeon).", "vdW-DF2 single point (106 atoms): 457 s on 16 vCPUs (Intel Xeon)."]}